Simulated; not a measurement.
{"formula": "Tl2Ga2Sb2O7", "space_group": "P-3m1", "property": "Mössbauer parameters", "of": {"nucleus": "121Sb"}, "method": {"name": "r²SCAN", "program": "dft", "known_error": "In our tests its isomer shifts missed 16 measured ones by 0.5 mm/s on average, and its quadrupole couplings missed 83 measured ones of various elements, three of them Sb's, by 10% in the median."}, "notes": ["The parameters are for atoms at rest. Velocities are for the γ ray of 37.13 keV. The coupling is eQVzz, for the ground level's tabulated quadrupole moment Q of −543 mb (Stone, IAEA, INDC(NDS)-0833, 2021).", "The isomer shift is against InSb, from the density at the nucleus by a straight line that is fitted to the measured shifts of 16 sites. In our tests that line put InSb itself at +0.47 mm/s, and not at zero. How well it ranks similar crystals hasn't been tested.", "Spin–orbit coupling is left out, which can move the gradients at and beside Tl and Sb. In our tests it moved some heavy elements' by next to nothing, and Bi's in Bi₂Se₃ by over half.", "The remaining notes are on the crystal's structure and ground state.", "The gap in r²SCAN is typically 20 to 30% too narrow, by our tests."], "structure": {"cell": {"a": 5.778, "c": 8.444}, "sites": [["Tl", "2d", "1/3", "2/3", 0.4098], ["Ga", "2c", 0, 0, 0.2114], ["Sb", "2d", "1/3", "2/3", 0.8398], ["O", "1a", 0, 0, 0], ["O", "6i", 0.1721, 0.8279, 0.7091]], "relaxed_in": "r²SCAN", "starting_structure": "a calculated one, made by putting other elements into a structure from the Materials Project or the Crystallography Open Database and relaxing it with the learned potential PET-OMat"}, "values": {"sites": {"Sb": {"isomer_shift_mm_per_s": -1.18, "quadrupole_coupling_mm_per_s": 14.83, "Vzz_1e21_V_per_m2": -33.8, "asymmetry": 0, "Vzz_axis": "along c"}}}, "ground_state": {"method": "r²SCAN", "program": "dft", "energy_above_hull_meV_per_atom": 25, "magnetic_order": "none"}, "notes_on_the_results": {"notes": ["By Löwdin's projections, Sb's valence shell holds 1.58 s and 1.98 p electrons, of which the p orbital along the axis of Vzz holds 0.92 electrons, and the two across it 0.53 each on average. These counts move charge from anions to cations, so they compare only between sites with like neighbours, and to about 0.03 electron. In our tests such counts followed large changes of a gradient, but not always those of about 10%. In a few test crystals an s electron was worth about −19 mm/s of shift, and a p electron +1."]}, "run_times": {"this_property": ["r²SCAN single point with electric field gradients (13 atoms, 240 k-points): 20 s on 4 vCPUs (Intel Xeon).", "r²SCAN single point (13 atoms, 240 k-points): 28 s on 4 vCPUs (Intel Xeon).", "Together these used 3.2 vCPU-minutes."]}}